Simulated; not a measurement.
{"formula": "LiVO2(IO3)2", "space_group": "P2_1/c", "property": "refractive index and optical absorption", "method": {"name": "r²SCAN by independent particles, moved to HSE06's gap, without excitons, local fields, phonons or spin–orbit coupling", "program": "dft", "known_error": "In our tests on 54 crystals with direct gaps over 1.2 eV, it missed the refractive index measured below the gap by 3% on average, while Abbe numbers were about a quarter too high, and absorption near the edge was often only half the measured."}, "notes": ["If p, d or f levels of I form a band edge, spin–orbit coupling mixes them, which can brighten a weak or forbidden transition, though not one that parity forbids.", "The onsets share the error of HSE06's gap. In our tests on 35 oxides of early transition metals to which it gave over 4 eV, HSE06's gap was always wider than the measured one, mostly an edge of absorption, by 1.0 eV on average.", "Coordinates of k are in the reciprocal axes of the conventional cell.", "The remaining notes are on the crystal's structure and ground state.", "In a chromate or an alkali metal's vanadate, the gap in r²SCAN can be too wide, as four were by 15 to 23% in our tests."], "structure": {"cell": {"a": 10.007, "b": 5.183, "c": 13.721, "beta": 118.45}, "sites": [["Li", "4e", 0.2388, 0.2345, 0.4349], ["V", "4e", 0.2684, 0.7224, 0.0498], ["I", "4e", 0.0735, 0.1852, 0.1681], ["I", "4e", 0.4174, 0.7033, 0.329], ["O", "4e", 0.0793, 0.0687, 0.2932], ["O", "4e", 0.1167, 0.5545, 0.4341], ["O", "4e", 0.1533, 0.0172, 0.529], ["O", "4e", 0.1877, 0.5744, 0.6567], ["O", "4e", 0.3079, 0.0769, 0.8249], ["O", "4e", 0.3613, 0.6208, 0.9855], ["O", "4e", 0.3921, 0.0941, 0.0779], ["O", "4e", 0.4258, 0.6329, 0.1983]], "relaxed_in": "r²SCAN", "starting_structure": "a measured one from the Crystallography Open Database"}, "values": {"refractive_index_at_long_wavelengths": 2.11, "electronic_permittivity": 4.47, "refractive_index_at_589_nm": 2.19, "refractive_index_at_589_nm_by_polarisation": {"along b": 2.03, "nearly perpendicular to the ab plane": 2.21, "at 8° from a": 2.31}, "birefringence_at_long_wavelengths": 0.241, "birefringence_at_589_nm": 0.275, "abbe_number": 21, "onset_of_direct_absorption_at_1_per_μm_eV": 4.28, "onset_above_band_gap_eV": 0.1, "onset_of_direct_absorption_at_10_per_μm_eV": 4.46, "direct_absorption_at_589_nm_per_μm": 0, "efficiency_of_an_ideal_solar_cell_0.5_μm_thick_by_direct_absorption_percent": 0.0}, "ground_state": {"method": "r²SCAN", "program": "dft", "energy_above_hull_meV_per_atom": 0, "magnetic_order": "none"}, "notes_on_the_results": {"notes": ["Every transition is moved up by 1.11 eV, which makes the least direct gap 4.23 eV, as in HSE06. The band gap in HSE06 is 4.18 eV, and without phonons nothing is absorbed between the two.", "The transition across r²SCAN's least direct gap, at a point near k = (0.21, 0.12, −0.23), is forbidden or nearly so: its Kane energy 2|p|²/m is under 0.01 eV. The first transition at that point whose mean Kane energy is 1 eV or more lies 0.87 eV higher.", "The polarisations' onsets lie close together: their spread, from where one reaches 1 per μm to where all do, is 0.03 eV.", "Up to 11 eV, the mean ε₂, smoothed by 0.1 eV, has a peak of 6.2 at 6.2 eV."]}, "run_times": {"this_property": ["HSE06 single point with band energies (48 atoms, 12 k-points, bands at 7 k-points): 52 s on 16 vCPUs (AMD EPYC).", "r²SCAN single point with independent-particle optics (48 atoms, 30 k-points, 353 bands, k·p interpolation between the k-points): 2.0 min on 16 vCPUs (Intel Xeon).", "r²SCAN single point with independent-particle optics (48 atoms, 30 k-points, 1 k-point for the optics, 93 empty bands): 49 s on 16 vCPUs (Intel Xeon).", "Together these used 59 vCPU-minutes."]}}